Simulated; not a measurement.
{"material": "amorphous Si₅₅N₂₂H₁₇O₆ at 2.617 g/cm³", "family": "covalent amorphous films", "design": {"base": "Si", "second": "O", "second_percent": 6, "third": "H", "third_percent": 17, "fourth": "N", "fourth_percent": 22, "packing": 105}, "nominal_atomic_percent": {"H": 17.0, "N": 22.0, "O": 6.0, "Si": 55.0}, "method": "One cell of this glass, which learned potentials quenched from the melt and DFT then relaxed. One cell's values scatter about the glass's. Springs hindered gas molecules from forming while it was hot, and where there is Si they also hinder any O from bonding to C or H. The density is an input. So fast a quench leaves far more dangling bonds than a real film has, and the composition may really crystallise or unmix. VASP then calculated the cells in r²SCAN+rVV10 at one k-point, without spin. A learned potential proposes how the ions follow a strain or a field, and directions in which it slides are pinned. That can leave one cell's modulus a fifth too high. The moduli are Voigt's averages, an upper bound. Neighbours are counted within 0.4 Å of the sum of their covalent radii but not across four-membered rings, and their means are over the atoms other than hydrogen. The mean bond length averages each kind of bond's median, and leaves out bonds to hydrogen. The formation energy is from the elements' crystals and molecules, with no correction. The electrons' responses are plain r²SCAN's. The spectrum is of independent electrons on a finer mesh, with the empty bands raised by HSE06's shift. The index is at 633 nm, from ε∞ in a finite field, with that spectrum's dispersion.", "check_against_measurements": {"summary": "Against measurements on deposited films, at their measured densities, this method's mean error, and its root-mean-square error in a change, were: Young's modulus 15% high and 31% (9 cases, and 4 with no value); index 31% high and 76% (10 cases, and 7 with no value); dielectric constant κ 4% low and 23% (13 cases, and 1 with no value). Over amorphous materials of all sorts, they were 1% high and 2% for 50 bond lengths, and 1% high and 13% for 53 coordination numbers. The index did no better than predicting no change. No formation energy or thermal conductivity was compared.", "properties": {"Young's modulus": {"bar": "missed, with an error in a change of 31%, against a bar of 22% and 143% for predicting no change", "least_change_taken_as_resolved": "37%"}, "dielectric constant κ": {"bar": "missed, with an error in a change of 23%, against a bar of 15% and 40% for predicting no change", "least_change_taken_as_resolved": "27%"}, "mean bond length": {"bar": "missed, with an error in a change of 2.7% among films, against a bar of 2% and 22% for predicting no change", "least_change_taken_as_resolved": "4%"}, "mean coordination number": {"bar": "missed, with an error in a change of 13% (15% among films), against a bar of 10% and 69% for predicting no change", "least_change_taken_as_resolved": "17%"}}, "failed": {"refractive index": "an error in a change of 76%, against a bar of 3.5% and 18% for predicting no change"}}, "atoms_in_the_cell": {"H": 19, "N": 25, "O": 7, "Si": 63}, "density_g_per_cm3": 2.617, "youngs_modulus_gpa": 135.061, "mean_coordination": 3.611, "mean_bond_length_angstrom": 1.994, "formation_energy_ev_per_atom": -0.49, "pressure_gpa": 6.005, "static_dielectric_constant": 12.938, "refractive_index": 3.055, "bulk_modulus_gpa": 95.399, "shear_modulus_gpa": 53.424, "electronic_dielectric_constant": 9.226, "hse06_gap_between_levels_at_gamma_ev": 0.696, "failures": [], "structure_from_the_learned_potential": {"cubic_cell_side_angstrom": 11.261, "positions_angstrom": {"H": [[10.288, 7.567, 1.099], [5.883, 3.418, 6.552], [6.211, 0.526, 2.299], [4.403, 2.269, 6.742], [9.219, 5.287, 7.279], [11.048, 0.553, 6.768], [9.768, 1.633, 5.62], [10.833, 10.39, 8.25], [9.24, 10.429, 7.157], [11.036, 6.266, 5.721], [6.729, 9.699, 9.195], [8.822, 1.544, 2.965], [7.478, 2.689, 3.287], [10.66, 9.203, 11.09], [10.407, 4.291, 5.449], [2.082, 1.877, 8.445], [2.428, 10.881, 7.571], [8.593, 4.302, 9.355], [8.209, 2.327, 1.002]], "N": [[6.236, 9.02, 7.092], [2.712, 6.035, 5.984], [4.532, 10.999, 6.073], [6.441, 0.526, 7.899], [1.461, 6.286, 8.038], [5.621, 1.613, 4.398], [0.714, 8.555, 6.706], [8.581, 0.652, 3.413], [0.43, 0.863, 3.603], [5.518, 4.045, 2.599], [10.609, 7.848, 8.96], [0.872, 3.618, 3.754], [3.157, 4.38, 1.046], [10.003, 10.683, 1.846], [0.57, 1.107, 6.448], [3.383, 8.514, 6.872], [1.671, 3.625, 6.515], [0.812, 7.931, 4.097], [8.622, 8.315, 5.84], [7.405, 10.8, 5.43], [2.739, 1.691, 4.91], [3.412, 4.159, 4.051], [10.357, 10.138, 4.811], [1.946, 10.317, 5.12], [3.894, 1.847, 2.123]], "O": [[1.314, 2.384, 1.383], [10.648, 5.254, 9.501], [0.416, 4.816, 1.383], [11.061, 2.846, 8.428], [1.291, 3.738, 10.39], [10.088, 3.104, 10.931], [10.17, 2.467, 2.256]], "Si": [[6.436, 4.666, 1.282], [0.429, 2.327, 2.755], [4.206, 2.222, 10.065], [5.268, 10.564, 0.154], [5.568, 6.6, 0.306], [6.166, 10.626, 6.627], [3.629, 5.549, 10.933], [7.614, 7.172, 10.622], [0.313, 9.121, 8.3], [8.912, 9.973, 5.801], [10.84, 6.701, 4.313], [5.972, 6.282, 6.983], [4.352, 9.567, 9.5], [3.533, 0.935, 0.637], [9.337, 3.265, 1.109], [2.042, 7.402, 6.834], [4.876, 8.589, 1.372], [6.244, 2.823, 11.089], [7.735, 5.406, 4.386], [5.098, 0.409, 8.994], [2.116, 9.298, 9.818], [3.069, 10.146, 6.467], [7.821, 9.489, 10.155], [7.726, 8.695, 2.633], [2.344, 4.978, 7.323], [11.031, 3.723, 9.789], [1.575, 3.853, 0.716], [8.579, 2.268, 6.238], [3.92, 3.59, 2.415], [6.337, 3.425, 3.988], [5.884, 4.211, 7.82], [7.391, 1.091, 4.696], [0.597, 9.232, 5.147], [1.397, 0.654, 5.019], [10.288, 11.169, 3.446], [2.507, 8.613, 1.447], [3.545, 5.868, 4.479], [4.302, 1.379, 5.599], [5.699, 6.52, 4.693], [2.158, 3.343, 4.873], [8.521, 5.133, 2.159], [5.698, 8.557, 3.645], [8.736, 7.531, 4.312], [7.969, 1.353, 8.268], [0.67, 5.221, 2.99], [2.09, 7.139, 3.17], [1.772, 10.654, 0.44], [1.961, 7.198, 10.895], [8.849, 7.201, 1.25], [7.191, 0.656, 0.198], [0.383, 6.544, 9.362], [4.892, 0.712, 2.966], [7.562, 7.869, 7.09], [9.012, 0.207, 10.092], [7.453, 3.381, 9.236], [1.063, 2.34, 7.494], [4.87, 8.154, 7.732], [8.25, 10.82, 1.945], [10.738, 10.613, 0.292], [3.868, 9.849, 3.304], [8.896, 7.862, 8.913], [9.08, 4.49, 6.042], [3.867, 4.254, 8.96]]}}, "structure_relaxed_by_dft": {"cubic_cell_side_angstrom": 11.261, "positions_angstrom": {"H": [[10.302, 7.558, 1.196], [5.916, 3.508, 6.509], [6.309, 0.867, 2.192], [4.405, 2.307, 6.714], [9.097, 5.305, 7.403], [11.003, 0.574, 6.686], [9.87, 1.8, 5.497], [10.847, 10.462, 8.217], [9.225, 10.459, 7.153], [11.092, 6.238, 5.733], [6.648, 9.626, 9.336], [8.846, 1.511, 2.885], [7.496, 2.663, 3.189], [10.708, 9.096, 11.125], [10.43, 4.389, 5.621], [2.009, 1.852, 8.461], [2.466, 10.945, 7.57], [8.509, 4.325, 9.405], [8.159, 2.341, 0.999]], "N": [[6.202, 9.055, 7.098], [2.693, 6.05, 5.986], [4.528, 11.013, 6.031], [6.518, 0.568, 7.793], [1.441, 6.286, 8.036], [5.646, 1.675, 4.392], [0.707, 8.567, 6.706], [8.583, 0.644, 3.371], [0.431, 0.83, 3.558], [5.509, 4.08, 2.594], [10.619, 7.917, 8.956], [0.833, 3.596, 3.744], [3.17, 4.42, 0.994], [9.977, 10.621, 1.831], [0.537, 1.134, 6.403], [3.366, 8.539, 6.925], [1.676, 3.62, 6.506], [0.8, 7.943, 4.097], [8.593, 8.313, 5.878], [7.404, 10.802, 5.384], [2.728, 1.693, 4.892], [3.393, 4.169, 4.037], [10.347, 10.142, 4.812], [1.936, 10.318, 5.133], [3.872, 1.895, 2.111]], "O": [[1.341, 2.407, 1.356], [10.627, 5.302, 9.521], [0.427, 4.826, 1.391], [11.024, 2.897, 8.399], [1.255, 3.761, 10.37], [10.041, 3.131, 10.904], [10.19, 2.412, 2.176]], "Si": [[6.438, 4.625, 1.24], [0.433, 2.301, 2.72], [4.209, 2.153, 10.024], [5.165, 10.37, 0.466], [5.67, 6.542, 0.165], [6.154, 10.649, 6.583], [3.678, 5.536, 10.848], [7.781, 6.948, 10.567], [0.334, 9.191, 8.285], [8.903, 9.971, 5.795], [10.838, 6.71, 4.348], [5.926, 6.32, 7.147], [4.387, 9.671, 9.585], [3.462, 0.946, 0.659], [9.303, 3.256, 1.102], [2.032, 7.418, 6.842], [4.808, 8.247, 1.517], [6.222, 2.753, 11.094], [7.698, 5.402, 4.445], [5.476, 0.41, 9.2], [2.138, 9.338, 9.788], [3.068, 10.169, 6.466], [7.746, 9.386, 10.325], [7.717, 8.668, 2.678], [2.333, 4.984, 7.314], [10.992, 3.757, 9.773], [1.583, 3.882, 0.687], [8.651, 2.294, 6.185], [3.907, 3.63, 2.395], [6.407, 3.428, 3.931], [5.885, 4.183, 7.843], [7.432, 1.102, 4.672], [0.59, 9.243, 5.148], [1.388, 0.647, 4.99], [10.275, 11.137, 3.413], [2.475, 8.492, 1.441], [3.56, 5.869, 4.495], [4.299, 1.402, 5.578], [5.689, 6.5, 4.842], [2.138, 3.338, 4.852], [8.502, 5.114, 2.177], [5.652, 8.487, 3.671], [8.734, 7.507, 4.354], [8.081, 1.294, 8.197], [0.657, 5.207, 3.002], [2.085, 7.134, 3.215], [1.751, 10.576, 0.483], [2.002, 7.204, 10.838], [8.858, 7.187, 1.297], [7.038, 0.527, 0.049], [0.369, 6.586, 9.353], [4.999, 0.827, 2.89], [7.523, 7.912, 7.14], [8.99, 0.108, 10.087], [7.466, 3.295, 9.237], [1.027, 2.343, 7.476], [4.846, 8.232, 7.832], [8.215, 10.776, 1.882], [10.726, 10.519, 0.289], [4.004, 9.991, 3.162], [8.909, 7.945, 8.911], [9.055, 4.54, 6.13], [3.831, 4.179, 8.932]]}}, "run_times": ["melt and quenches on learned NEPs in LAMMPS, and an anneal on PET-MAD-S 1.6, 6 runs (111 to 117 atoms): 4,384 to 7,324 s each on 4 vCPUs (AMD EPYC).", "r²SCAN+rVV10 relaxation in VASP, 6 runs (111 to 117 atoms): 231 to 1,169 s each on 16 vCPUs (AMD EPYC, Intel Xeon).", "r²SCAN response to a field in VASP, 3 runs (113 to 117 atoms): 1,859 to 2,714 s each on 16 vCPUs (AMD EPYC).", "r²SCAN+rVV10 force constants in VASP, 3 runs (113 to 117 atoms): 490 to 625 s each on 16 vCPUs (AMD EPYC, Intel Xeon).", "r²SCAN+rVV10 elastic constants in VASP, 6 runs (111 to 117 atoms): 604 to 1,529 s each on 16 vCPUs (AMD EPYC, Intel Xeon).", "HSE06 levels in VASP, 4 runs (113 to 117 atoms): 100 to 170 s each on 16 vCPUs (AMD EPYC, Intel Xeon).", "r²SCAN optical spectrum in VASP, 4 runs (113 to 117 atoms): 345 to 509 s each on 16 vCPUs (AMD EPYC, Intel Xeon).", "r²SCAN response to a field in VASP, with no result: 64 s on 16 vCPUs (AMD EPYC)."]}